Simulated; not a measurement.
{"formula": "AgSeCl4", "space_group": "C2/c", "property": "refractive index and optical absorption", "method": {"name": "r²SCAN+rVV10 by independent particles, moved to HSE06's gap, without excitons, local fields, phonons or spin–orbit coupling", "program": "dft", "known_error": "We have no test on magnets, and in our tests on 54 other crystals with direct gaps over 1.2 eV, it missed the refractive index measured below the gap by 3% on average."}, "notes": ["The onsets share the error of HSE06's gap. We have no test on such magnets, and in our tests on 44 magnetic insulators of 3d metals HSE06 missed the measured gap by 0.7 eV on average.", "Coordinates of k are in the reciprocal axes of the conventional cell.", "The remaining notes are on the crystal's structure and ground state.", "r²SCAN+rVV10 can choose the wrong magnetic order, or give one to a crystal that really has none."], "caution": "Some of these results are doubtful; see the notes after them.", "values": {"refractive_index_at_long_wavelengths": 2.91, "electronic_permittivity": 8.73, "refractive_index_at_589_nm": 1.69, "refractive_index_at_589_nm_by_polarisation": {"perpendicular to the ab plane": 0.64, "along b": 2.12, "along a": 2.33}, "birefringence_at_long_wavelengths": 1.145, "birefringence_at_589_nm": 1.688, "abbe_number": null, "onset_of_direct_absorption_at_1_per_μm_eV": 1.24, "onset_above_band_gap_eV": 0.29, "onset_of_direct_absorption_at_10_per_μm_eV": 1.28, "direct_absorption_at_589_nm_per_μm": 29, "efficiency_of_an_ideal_solar_cell_0.5_μm_thick_by_direct_absorption_percent": 23.0}, "structure": {"cell": {"a": 7.62, "b": 13.808, "c": 6.717, "beta": 121.7}, "sites": [["Ag", "4e", 0, 0.1805, 0.25], ["Se", "4e", 0, 0.6686, 0.25], ["Cl", "8f", 0.2068, 0.1939, 0.7124], ["Cl", "8f", 0.217, 0.4446, 0.749]], "relaxed_in": "r²SCAN+rVV10", "starting_structure": "a calculated one from the Alexandria database"}, "ground_state": {"method": "r²SCAN+rVV10", "program": "dft", "energy_above_hull_meV_per_atom": 83, "magnetic_order": "antiferromagnetic"}, "notes_on_the_results": {"notes": ["Every transition is moved up by 0.74 eV, which makes the least direct gap 1.24 eV, as in HSE06. The band gap in HSE06 is 0.96 eV, and without phonons nothing is absorbed between the two.", "The transition across r²SCAN+rVV10's least direct gap, at a point near k = (0.42, 0.02, 0.01), is weak: its Kane energy 2|p|²/m is 0.02 eV, as a mean over polarisations. No transition at that point up to 3.0 eV higher has a mean Kane energy of 1 eV. But absorption is strong just above that gap, so the transition across the least direct gap doesn't describe the edge.", "Up to 8 eV, the mean ε₂, smoothed by 0.1 eV, has peaks of 16 at 1.4 eV, 7.4 at 4.8 eV and 5.2 at 6.0 eV.", "Light of 589 nm lies above the direct gap, so the index there is the real part of a complex one, which we haven't tested and which can change fast with the wavelength. The mean index doesn't rise from 656 nm to 486, where it is 2.01 and 1.68, so it has no Abbe number.", "The mean indices, the absorption, its onsets and the efficiency are from n and k averaged over the three principal polarisations, whose permittivities are the eigenvalues of the complex tensor. The electronic permittivity is the mean of those eigenvalues in the static limit, and so needn't be the mean index squared. At 589 nm the three polarisations have indices of 0.64, 2.12 and 2.33, and coefficients 4πk/λ of 75, 9.6 and 2.0 per μm. Where the polarisations differ much, a real film or powder can be far from their mean, depending on its grains' size and orientation. For the first polarisation, ε₁ is negative, and a flat face would reflect 83% of the light, so the coefficient says how fast light dies away inside the crystal, and not how much of a beam is absorbed. Strong transitions at lower photon energies push at least one polarisation's ε₁ near or below zero there. Local fields and those transitions' lifetimes would move and weaken that resonance, so the values at this wavelength are only rough.", "Sunlight (AM1.5G) offers 50.7 mA/cm² above the band gap of 0.96 eV, of which a film 500 nm thick on a mirror, with no reflection at its front, absorbs 37.9 by direct transitions. With only the radiative loss of a perfect absorber with that gap, a film's efficiency would be 23.0%. That is as uncertain as the absorption near the edge.", "The shift exceeds the gap that it corrects, so the strength of the absorption near the edge is uncertain. Where that absorption is strong, the index is uncertain too, even at long wavelengths. In a magnet one shift for all transitions is crude, and those within an ion's own shell, which colour many such crystals, are missing. Local fields would lower the index and the absorption most for light polarised perpendicular to its layers. In our tests on four layered semiconductors, that index less the one within the layers was 0.2 to 0.6 too high, so a large birefringence may be half the real one, and a small one many times too small or of the wrong sign.", "The remaining notes are on the crystal's structure and ground state.", "In r²SCAN+rVV10, a gap as narrow as this crystal's is often half the real one, or less."]}, "run_times": {"this_property": ["HSE06 single point with band energies (12 atoms, 3×3×3 k-mesh, bands at 11 k-points, spin-polarised): 51 s on 16 vCPUs (Intel Xeon).", "PBEsol+U single point (12 atoms, 12 k-points, spin-polarised): 14 s on 4 vCPUs (Intel Xeon).", "HSE06 single point (12 atoms, 3×3×3 k-mesh, spin-polarised): 46 s on 16 vCPUs (Intel Xeon).", "r²SCAN+rVV10 single point with independent-particle optics (12 atoms, 150 k-points, 118 bands, k·p interpolation between the k-points, spin-polarised): 2.0 min on 16 vCPUs (Intel Xeon).", "r²SCAN+rVV10 single point with independent-particle optics (12 atoms, 150 k-points, 1 k-point for the optics, 19 empty bands, spin-polarised): 1.8 min on 16 vCPUs (Intel Xeon).", "Together these used 88 vCPU-minutes."]}}